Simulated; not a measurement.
{"formula": "LiBaB3S6", "space_group": "Cc", "property": "piezoelectric response", "method": {"name": "r²SCAN, from the Berry phases and stresses of strained cells, the Born charges and the vibrations at Γ, at 0 K", "program": "dft", "known_error": "In our tests of r²SCAN on three crystals like wurtzite, d₃₃ was 2 to 20% from the measured one, and a soft crystal's coefficients, or those whose electrons' and atoms' parts largely cancel, can be much further off."}, "notes": ["The coefficients are the independent ones of one domain, in Voigt's notation, with x along a and y in the plane of a and b. e is for a held strain, and d for a free crystal. Both change sign in the inverted crystal.", "The remaining notes are on the crystal's structure and ground state.", "The gap in r²SCAN is typically 20 to 30% too narrow, by our tests."], "values": {"largest_longitudinal_e_C_per_m2": 0.09, "largest_longitudinal_d_pC_per_N": 4.0, "largest_shear_d_pC_per_N": 6.5, "size_of_hydrostatic_d_pC_per_N": 3.3, "largest_longitudinal_g_mV_m_per_N": 70.2, "largest_thickness_coupling_k2_percent": 0.5, "largest_shear_thickness_coupling_k2_percent": 0.8, "largest_clamped_film_e31f_C_per_m2": 0.15, "largest_harvesting_figure_GPa": 0.34, "e_C_per_m2": {"e11": 0.06, "e12": -0.12, "e13": -0.02, "e15": 0.0, "e24": 0.01, "e26": -0.07, "e31": -0.11, "e32": -0.04, "e33": -0.06, "e35": 0.0}, "d_pC_per_N": {"d11": 2.7, "d12": -2.9, "d13": -1.2, "d15": -3.2, "d24": 4.2, "d26": -4.5, "d31": -1.8, "d32": 0.3, "d33": -1.5, "d35": 1.8}, "elastic_constants_GPa": {"C11": 57.7, "C12": 19.1, "C13": 15.0, "C22": 55.3, "C23": 13.2, "C33": 22.0, "C44": 6.6, "C55": 5.9, "C66": 17.6, "C15": 6.6, "C25": 0.5, "C35": -0.1, "C46": 2.9}}, "structure": {"cell": {"a": 15.182, "b": 8.879, "c": 8.284, "beta": 117.45}, "sites": [["Li", "4a", 0, 0.1007, 0], ["Ba", "4a", 0.1577, 0.379, 0.4544], ["B", "4a", 0.1973, 0.042, 0.8814], ["B", "4a", 0.3281, 0.315, 0.9048], ["B", "4a", 0.417, 0.0003, 0.98], ["S", "4a", 0.0209, 0.3819, 0.0247], ["S", "4a", 0.0822, 0.0375, 0.3443], ["S", "4a", 0.2061, 0.2466, 0.8654], ["S", "4a", 0.2982, 0.0888, 0.4245], ["S", "4a", 0.3279, 0.4921, 0.3475], ["S", "4a", 0.4404, 0.202, 0.9879]], "relaxed_in": "r²SCAN", "starting_structure": "a measured one from the Crystallography Open Database"}, "ground_state": {"method": "r²SCAN", "program": "dft", "energy_above_hull_meV_per_atom": 0, "magnetic_order": "none"}, "notes_on_the_results": {"notes": ["The longitudinal e is largest in size along (x, y, z) = (0.53, 0.83, 0.17), at −0.09 C/m². Of that, −0.11 comes from the electrons with the atoms held, and +0.02 from the atoms' shifts.", "A plate's most nearly longitudinal thickness vibration has a coupling k² of up to 0.5%, with the plate's normal along (x, y, z) = (−0.72, 0.00, 0.70). Along it, the static permittivity with the cell held is 5.8, and the stiffness against stretching is 27 GPa. A shear thickness vibration's k² is up to 0.8%, with the normal along (x, y, z) = (−0.77, 0.46, 0.45). Its motion is along (x, y, z) = (0.53, 0.83, 0.19), with an e of 0.08 C/m² in size and a stiffness at zero field of 14.2 GPa. The static permittivity along that normal is 6.6.", "In a film that its substrate holds in the plane, the transverse coefficient e₃₁,f, which is the charge on its faces for a stretch in the plane, is up to 0.15 C/m² in size, with the film's normal along a. With that normal, e₃₁,f is −0.15 C/m² for a stretch along (x, y, z) = (0.00, 1.00, 0.00), against −0.04 for one across that. Of the −0.15, −0.17 comes from the electrons with the atoms held, and +0.02 from the atoms' shifts. The harvesting figure e₃₁,f²/ε is up to 0.34 GPa, with the normal along (x, y, z) = (−1.00, 0.00, 0.08), where the film's relative permittivity is 7.2.", "In size, the largest longitudinal d is 4.0 pC/N, along (x, y, z) = (−0.89, 0.00, 0.45). The largest voltage coefficient g of a plate with electrodes on its faces, which is d over the free crystal's permittivity, both along its normal, is 70.2 mV m/N, along (x, y, z) = (−0.82, 0.00, 0.57). The largest shear coefficient of any cut is 6.5 pC/N in size, with the field along (x, y, z) = (−0.75, 0.50, 0.42), and the shear in a plane that contains the field. The hydrostatic coefficient, which is the polarisation that an equal pressure on all sides gives, is 3.3 pC/N in size."]}, "run_times": {"this_property": ["r²SCAN DFPT Γ-point phonons, permittivity and Born charges with their ground state (22 atoms, 24 k-points, further k-points of its own for the field's response): 62 s on 16 vCPUs (AMD EPYC).", "r²SCAN single point with Berry-phase polarisation, 6 runs (22 atoms, 3×3×3 k-mesh): 15 to 27 s each on 4 vCPUs, summing to 2.0 min.", "r²SCAN single point with Berry-phase polarisation, 3 runs (22 atoms, 3×3×3 k-mesh): 9 s each on 16 vCPUs (AMD EPYC), summing to 27 s.", "Together these used 32 vCPU-minutes."]}}